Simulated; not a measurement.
{"material": "amorphous Si₃N₄", "defect": "Y in place of Si", "method": "These results are calculated by density functional theory, in the hybrid HSE06 unless a key names another functional. The film is modelled by 6 periodic cells, with no surface, which were chosen from 32 for a low energy, a wide gap and few dangling bonds. First learned NEP potentials quenched them from the melt at about 20 K/ps and a chosen density, with springs against gas molecules, and the learned PET-MAD-S 1.6 annealed those. r²SCAN then aged each by keeping whichever of over 100 local disturbances lowered it, and r²SCAN+rVV10 relaxed it to zero stress. Plain r²SCAN then relaxed its atoms once more. Each site is a random Si atom of a cell. The film only relaxes about the defect, and isn't melted or annealed with it, so an impurity that was there during growth may be bonded otherwise. Our plane-wave PAW DFT code relaxed each charge at fixed volume and spin, first in r²SCAN (500 eV) from distorted starts and from the neighbouring charges' structures, and then in HSE06 (450 eV) from the best of those, at Γ. Spin–orbit coupling and zero-point motion are left out. Charged cells have Kumagai and Oba's correction, and vertical levels that of Gake et al., both in our own code, with the film's dielectric constants from perturbation theory in r²SCAN, at Γ in one to three of its cells.", "known_error": "In our tests, mostly on vacancies, H and main-group guests in oxides and nitrides, a site's thermodynamic level in HSE06 moved by 0.05 eV in VASP at the same structures (root mean square), by 0.2 in a cell four times as large, and by 0.2 with 60% more starts, which moved a mean of six sites by 0.1. Most hardly moved, and a few by 1 eV or more. Those starts moved HSE06's vertical levels by 0.4 eV, and formation energies in both HSE06 and r²SCAN by 0.2, apart from two sites in Si₃N₄. Where we compared them, HSE06's gaps of such cells lay from about 1.5 eV under measured ones (SiO₂ and AlN) to about 1 over (Nb₂O₅), so whether a level near an edge is in a real film's gap isn't settled.", "check_against_measurements": "We found no measured level of an identified defect in an amorphous nitride. In HSE06, eleven vertical levels in amorphous oxides were 0.9 eV from measured absorption, photoemission and detrapping energies (root mean square), which misses our bar of 0.6, though an absorption also has the attraction that these leave out. The error in a change was 1.2 eV, against 2.1 for predicting none. HSE06's thermodynamic levels in two silicate glasses failed against redox potentials in melts: under 80% of pairs were in order, and changes were worse than predicting none. A melt compensates each charge and these cells don't, and the errors follow the defect's charge, by about 1 eV for each unit.", "definitions": "A level is the Fermi level at which two relaxed charges are equal in energy, whatever barrier lies between them. A vertical level keeps the atoms of its first charge, and has no attraction between electron and hole. Each method's edges are its own highest filled and lowest empty levels of the same cell with nothing added. They can be tail states, and they and the film's own traps can lie on the miscoordinated atoms that a fast quench leaves. U is the level at which a charge gains an electron less that at which it loses one. It is given only at sites where every carrier is on or beside the defect, and the spin on the Y changes in both steps with no bond between anions made or broken, so its mean needn't be the difference of the mean levels. A carrier counts as spread if under about half of it lies in a sphere of 15 atoms' volume. So small a cell can't hold a shallow, hydrogen-like state. A state with no unpaired electron is spin-restricted. Each method has its own state of each charge, which is the lowest that it found, except that one with a spread carrier has to be 0.7 eV lower to count, and one with a carrier trapped elsewhere 0.5 eV. Charges that weren't tried can be lower, as the film itself can trap further carriers. A bond is any contact within 0.45 Å of the covalent radii's sum that no third atom bridges at over 80°. Formation energies have the Fermi level at the method's own valence edge, and exchange atoms with hcp Y and Si. They leave out what the glass itself gained, where undoing the defect shows a gain. If the Y held all the change, its formal valence would be the charge plus 4. An atom's spin or share is that in its Voronoi cell.", "charges_tried": ["0", "−1"], "site": "2 of 6", "place_angstrom": [4.25, 1.71, 3.57], "bonds_of_the_Si_that_was_there_in_r2scan": "N at 1.68, N at 1.68, N at 1.68, N at 1.75 Å", "the_host_cells_atoms_by_number_of_bonds_in_r2scan": {"N": {"2": 1, "3": 60, "4": 3}, "Si": {"4": 46, "5": 2}}, "structure_before_relaxing_made_from_the_r2scan_host": {"lattice_angstrom": [[10.619, -0.158, -0.106], [-0.158, 10.69, -0.141], [-0.106, -0.141, 10.479]], "positions_angstrom": {"N1": [0.55, 4.46, 7.62], "N2": [4.6, 6.64, 1.6], "N3": [0.06, 0.04, 9.48], "N4": [8.17, 7.61, 5.54], "N5": [5.01, 1.41, 7.91], "N6": [9.99, 6.92, 7.73], "N7": [3.79, 0.19, 2.84], "N8": [1.54, 6.43, 2.78], "N9": [5.34, 2.45, 2.53], "N10": [9.63, 4.79, 9.61], "N11": [8.57, 9.39, 0.23], "N12": [2.85, 2.61, 3.83], "N13": [8.96, 4.4, 1.33], "N14": [6.06, 8.9, 1.23], "N15": [9.39, 5.34, 3.94], "N16": [0.97, 1.73, 7.36], "N17": [8.9, 1.53, 7.37], "N18": [7.3, 2.91, 9.3], "N19": [1.65, 4.62, 5.12], "N20": [2.07, 8.1, 8.61], "N21": [0.48, 9.07, 1.73], "N22": [0.34, 3.34, 2.8], "N23": [2.88, 5.61, 7.9], "N24": [4.03, 3.67, 6.18], "N25": [1.42, 6.94, 6.08], "N26": [4.28, 9.87, 5.14], "N27": [3.47, 9.45, 0.34], "N28": [5.15, 1.53, 4.97], "N29": [1.36, 10.52, 4.1], "N30": [-0.05, 8.21, 4.43], "N31": [8.09, 2.64, 3.16], "N32": [10.11, 2.69, 4.92], "N33": [9.4, 1.93, 0.3], "N34": [3.03, 3.09, 8.62], "N35": [6.72, 2.96, 6.47], "N36": [8.3, 8.12, 2.8], "N37": [1.63, 1.11, 1.49], "N38": [6.93, 7.29, 7.66], "N39": [3.98, 5.3, 3.74], "N40": [2.85, 8.22, 4.15], "N41": [4.43, 7.19, 9.51], "N42": [4.89, 9.41, 8.45], "N43": [5.58, 4.73, 8.1], "N44": [5.77, 7.71, 4.06], "N45": [2.2, 6.57, 0.4], "N46": [4.1, 1.62, 0.25], "N47": [9.72, 0.06, 5.54], "N48": [6.36, 5.55, 5.37], "N49": [7.35, 0.08, 9.34], "N50": [6.81, -0.2, 6.52], "N51": [6.74, 5.3, 2.7], "N52": [0.83, 9.57, 6.78], "N53": [9.88, 0.44, 2.74], "N54": [7.0, 0.95, 1.13], "N55": [2.98, 3.95, 1.55], "N56": [4.83, 7.48, 6.45], "N57": [7.17, 5.92, -0.07], "N58": [9.87, 6.99, 0.83], "N59": [8.34, 4.55, 7.32], "N60": [5.41, 4.22, 0.36], "N61": [8.78, 9.35, 7.65], "N62": [2.68, 0.18, 8.81], "N63": [6.59, 10.54, 3.47], "N64": [0.72, 2.88, 10.04], "Si65": [0.19, 9.79, 5.16], "Si66": [4.62, 8.1, 0.63], "Si67": [0.58, 10.62, 2.52], "Si68": [3.36, 0.32, 1.18], "Si69": [1.91, 2.86, 2.38], "Si70": [5.16, 2.37, 6.41], "Si71": [6.01, 0.01, 8.06], "Si72": [3.22, 4.07, 4.69], "Si73": [8.54, 7.73, 7.23], "Si74": [5.89, 0.03, 5.09], "Si75": [6.84, 1.52, 2.72], "Si76": [4.31, 8.19, 5.04], "Si77": [7.69, 1.59, 10.31], "Si78": [8.51, -0.06, 6.72], "Si79": [5.98, 5.63, 1.19], "Si80": [5.6, 5.83, 3.87], "Si81": [3.21, 9.35, 9.07], "Si82": [0.13, 4.29, 4.31], "Si83": [1.45, 7.29, 4.33], "Si84": [6.7, 8.83, 2.92], "Si85": [3.69, 1.57, 9.02], "Si86": [9.71, 1.98, 3.33], "Si87": [8.93, 9.93, 9.21], "Si88": [9.95, 3.58, 0.15], "Si89": [8.23, 4.39, 2.87], "Si90": [1.65, 5.39, 6.66], "Si91": [4.47, 3.08, 1.15], "Si92": [3.94, 4.32, 7.79], "Si93": [1.3, 3.11, 8.44], "Si94": [10.22, 1.64, 6.21], "Si95": [6.99, 10.07, 0.37], "Si96": [9.39, 8.5, 1.46], "Si97": [3.05, 5.73, 2.02], "Si98": [9.09, 7.19, 4.14], "Si99": [6.51, 7.19, 5.89], "Si100": [0.37, 1.46, 0.15], "Si101": [1.14, 0.17, 8.07], "Si102": [8.85, 5.76, 0.32], "Si103": [7.93, 2.86, 7.65], "Si104": [2.77, 6.66, 9.3], "Si105": [0.94, 7.31, 1.36], "Si106": [5.31, 7.75, 8.09], "Si107": [6.71, 4.64, 6.7], "Si108": [2.96, 9.94, 4.0], "Si109": [6.38, 4.36, 9.57], "Si110": [0.9, 7.96, 7.35], "Si111": [9.78, 5.19, 8.0], "Y112": [4.25, 1.71, 3.57]}}, "gap_in_hse06_ev": 4.48, "gap_in_r2scan_ev": 3.59, "levels": [{"charges": "0/−1", "above_valence_edge_in_hse06_ev": 0.74, "below_conduction_edge_in_hse06_ev": 3.74, "above_valence_edge_in_r2scan_ev": 0.24, "notes_on_hse06": ["Here a carrier lies mainly on the film's atoms beyond the defect's first neighbours at charge 0, in a trap that the film has anyway or that the defect made."]}], "states_in_hse06": [{"charge": "0", "unpaired_electrons": 1, "carriers": "some trapped elsewhere in the film", "lowest_of_the_charges_tried_at_fermi_levels": "below 0.74 eV", "formation_energy_in_r2scan_ev": 4.39, "bonds_of_the_added_Y": "N at 2.08, N at 2.12, N at 2.25, N at 2.25, N at 2.51, N at 2.75, N at 2.95 Å", "atoms_with_most_spin": [{"atom": "N53", "spin": 0.73, "from_the_added_atom_angstrom": 4.6, "bonds": "Si at 1.70, Si at 1.74 Å"}, {"atom": "N33", "spin": 0.1, "from_the_added_atom_angstrom": 6.1, "bonds": "Si at 1.73, Si at 1.74, Si at 1.81 Å"}], "other_minima": [{"uncorrected_energy_over_this_in_hse06_ev": 0.23, "unpaired_electrons": 1}], "unpaired_electrons_tried_in_either_method": [1], "starts": {"HSE06": 3, "r²SCAN": 8}, "largest_force_ev_per_angstrom": 0.041, "relaxed_positions_of_atoms_that_moved_over_0.15_angstrom": {"N6": [9.97, 6.96, 7.95], "N7": [3.56, -0.28, 2.64], "N9": [5.1, 2.32, 2.6], "N10": [9.73, 4.73, 9.81], "N12": [2.36, 2.94, 3.83], "N13": [8.73, 4.36, 1.37], "N19": [1.58, 5.03, 5.0], "N22": [0.18, 3.46, 2.45], "N25": [1.24, 6.99, 6.23], "N26": [4.24, 9.89, 4.99], "N27": [3.52, 9.43, 0.18], "N28": [5.65, 1.56, 5.01], "N32": [10.25, 2.7, 4.74], "N33": [9.45, 1.86, 0.52], "N35": [6.83, 3.13, 6.55], "N40": [2.85, 7.97, 4.33], "N50": [6.86, -0.35, 6.55], "N59": [8.39, 4.63, 7.5], "Si67": [0.73, 10.57, 2.47], "Si69": [1.84, 2.97, 2.25], "Si70": [5.35, 2.41, 6.39], "Si72": [3.14, 4.21, 4.62], "Si75": [6.6, 1.51, 2.85], "Si82": [0.12, 4.38, 4.15], "Si83": [1.44, 7.01, 4.45], "Si86": [9.62, 2.06, 3.22], "Si88": [10.03, 3.57, 0.49], "Si107": [6.77, 4.78, 6.85], "Si108": [2.9, 9.57, 3.82], "Si110": [0.83, 8.01, 7.48], "Si111": [9.83, 5.21, 8.21], "Y112": [3.73, 1.41, 4.12]}}, {"charge": "−1", "unpaired_electrons": 0, "lowest_of_the_charges_tried_at_fermi_levels": "above 0.74 eV", "formation_energy_in_r2scan_ev": 4.62, "correction_included_in_hse06_ev": -0.04, "bonds_of_the_added_Y": "N at 2.08, N at 2.12, N at 2.24, N at 2.25, N at 2.51, N at 2.73, N at 2.97 Å", "unpaired_electrons_tried_in_either_method": [0], "starts": {"HSE06": 1, "r²SCAN": 6}, "largest_force_ev_per_angstrom": 0.055, "relaxed_positions_of_atoms_that_moved_over_0.15_angstrom": {"N6": [9.97, 6.96, 7.93], "N7": [3.63, -0.29, 2.63], "N9": [5.12, 2.34, 2.6], "N10": [9.73, 4.74, 9.8], "N12": [2.36, 2.94, 3.81], "N13": [8.73, 4.37, 1.36], "N19": [1.57, 5.02, 4.99], "N22": [0.18, 3.45, 2.43], "N25": [1.25, 6.99, 6.22], "N26": [4.24, 9.89, 4.99], "N27": [3.51, 9.44, 0.18], "N28": [5.64, 1.55, 5.03], "N32": [10.24, 2.68, 4.75], "N35": [6.81, 3.14, 6.55], "N40": [2.85, 7.97, 4.31], "N50": [6.86, -0.35, 6.55], "N59": [8.38, 4.64, 7.5], "Si69": [1.84, 2.96, 2.23], "Si70": [5.34, 2.41, 6.39], "Si72": [3.13, 4.21, 4.61], "Si75": [6.61, 1.51, 2.83], "Si82": [0.11, 4.34, 4.14], "Si83": [1.43, 7.01, 4.44], "Si88": [10.03, 3.58, 0.48], "Si107": [6.76, 4.79, 6.84], "Si108": [2.9, 9.57, 3.8], "Si111": [9.82, 5.21, 8.2], "Y112": [3.73, 1.4, 4.11]}}]}